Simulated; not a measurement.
{"formula": "ZrTeS", "space_group": "P6_3mc", "property": "band gap", "method": {"name": "HSE06, without phonons or spin–orbit coupling, but for the values that name the coupling", "program": "dft", "known_error": "In our tests on 27 semiconductors to which it gave under 1 eV, HSE06 missed the measured gap by 0.2 eV on average."}, "notes": ["The change that spin–orbit coupling makes to the gap is from HSE06 made self-consistent with it.", "In our tests on 16 gaps under 4 eV, HSE06 with the coupling was 0.2 eV narrower than measured on average, and it can be 1 eV narrower in an ionic crystal."], "caution": "Some of these results are doubtful; see the notes after them.", "structure": {"cell": {"a": 3.833, "c": 12.849}, "sites": [["Zr", "2b", "1/3", "2/3", 0], ["Te", "2a", 0, 0, 0.1478], ["S", "2b", "1/3", "2/3", 0.4]], "relaxed_in": "r²SCAN+rVV10", "starting_structure": "a calculated one from the Open Quantum Materials Database"}, "values": {"band_gap_eV": 0.31, "gap_type": "indirect", "valence_top_at": "Γ", "conduction_bottom_at": "M", "least_direct_gap_eV": 0.82, "least_direct_gap_at": "Γ", "band_gap_with_spin_orbit_eV": 0.0}, "ground_state": {"method": "r²SCAN+rVV10", "program": "dft", "energy_above_hull_meV_per_atom": 10, "band_gap_eV": 0.0, "band_gap_with_spin_orbit_eV": 0.0, "magnetic_order": "none"}, "notes_on_the_results": {"notes": ["With the coupling, any gap is under 0.05 eV.", "The remaining notes are on the crystal's structure and ground state.", "The crystal's relaxation began in space group Cmc2_1 with 6 atoms in the primitive cell, and ended within 0.03 Å of the higher symmetry of space group P6_3mc.", "The ground state's bands, in r²SCAN+rVV10, touch or overlap only slightly, and that functional can close a real gap.", "Spin–orbit coupling takes the ground state's density of states at the Fermi level from 0.04 to 0.14 per eV per atom."]}, "run_times": {"this_property": ["HSE06 single point (6 atoms, 96 k-points): 13 s on 16 vCPUs (AMD EPYC).", "HSE06 single point with band energies (6 atoms, 96 k-points, bands at 4 k-points): 28 s on 16 vCPUs (AMD EPYC).", "HSE06+SOC single point (6 atoms, 96 k-points): 97 s on 16 vCPUs (AMD EPYC).", "Together these used 37 vCPU-minutes."]}}